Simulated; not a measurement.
{"property": "binding of a point defect to a dislocation", "host": "BAs", "host_structure": "zinc-blende", "dislocation": "30° Shockley partial", "burgers_vector": "1/6⟨112⟩, 1.95 Å long", "line": "⟨110⟩", "glide_plane": "{111}", "core": "B core", "form": "glide set, with its core atoms paired along the line", "defect": "interstitial O", "series": ["Interstitials at the 30° Shockley partial (B core) in BAs, by defect", "Interstitial O at the dislocations of BAs, by dislocation"], "definition": "The defect's energy in the perfect crystal less that at its best place found at the core, each over the same cell without it, so that a positive value means attraction. The defect is defined by the atoms added and removed, and may take any shape. The main value has the Fermi level at the middle of each method's own gap, and on each side the charge that HSE06 makes stable there, among those found. The cores' own bands keep their filling.", "cell": "A periodic cell of 576 atoms, 13.5 Å long along the line, has two straight dislocations of opposite sign, joined by a ribbon of intrinsic stacking fault. Each lies 16 Å from the nearest other, and the cell was strained to cancel its mean stress, except along the line. The two cores are chemically unlike, and can carry opposite charges, which shifts each one's electrostatic potential. One dislocation takes the defect.", "method": "Plane-wave PAW DFT in our DFT code, at 0 K, with no vibrations or spin–orbit coupling. Every run has a cutoff of 330 eV (the middle of its fade, and below the program's default for many elements), with our DFT code's larger frozen core for As, and Gaussian smearing of 0.01 eV. r²SCAN relaxed the structures, at its own lattice. The values in HSE06 and a dielectric-dependent r²SCAN hybrid (10.7% exact exchange, which is 1/ε∞ in r²SCAN) are single points on those. Each supercell's energy follows our DFT code's search for lower electronic states, magnetic ones included. The reference is a perfect supercell of 576 atoms with the same length along the line. Forces are under 0.02 eV/Å, at the k-point (¼, ¼, ¼). Charged cells have Kumagai and Oba's correction, with r²SCAN's static permittivity (a mean of 9.4), and the two cells are aligned by the potential at the atoms farthest from the cores. A charge counts only where our own test finds its carriers bound to the defect, and not spread through the cell or along a core. A carrier that only a hybrid's own relaxation would trap is missed.", "search": "At the core the learned potential PET-MAD made 96 relaxations, from unlike hollows and other places and from random leaps. At each charge of the main search another learned potential relaxed 76 starts. In 24 more in all, the interstitial had changed places with a near atom. DFT relaxed 5 structures: the lowest of those, and at other charges its own lowest. The perfect crystal was searched likewise, with 3 in DFT.", "known_errors": "This kind of calculation missed its small check against measurements. In Si, r²SCAN binds neutral O 44% and neutral B 90% more strongly than measured, and neutral Au 53% more weakly, though measurements average over sites. A weaker check of sites, mostly against images of nitride alloys, passed with 9 of 10: in eight cases in GaN, AlN and diamond (four from one experiment) r²SCAN puts the solute on the observed side of the core, as its size alone would, and in GaN it picks the dislocation that gathers more Al, but not the one that gathers more Mg. Binding energies in other hosts, and the charge levels, are unchecked. In 15 repeats, a cell with 1.8 times the atoms changed r²SCAN's binding by 0.025 eV (3%) on average, and by up to 0.08 eV (20%) for a charged dopant in GaAs. In 5, a longer line changed it by 0.016 eV (1%) on average. In 29 random cases, two searches from different seeds, one twice as wide and neither with exchanges of atoms, gave main values within 0.05 eV in 25. For a vacancy and an interstitial in SiC they differed by 0.6 and 0.7 eV (19 and 66%). In 6 cases the energy at some charge differed by over 0.1 eV, so the other charges and the levels are less sure. On 67 bindings in 14 semiconductors, r²SCAN in VASP differed by 0.024 eV (2%) on average, and at most by 0.18 eV (43%), for Cu in InP. That leaves out five in which VASP ended in another spin state, and those in which it gave no value. In 58 tests of r²SCAN, PBEsol and RPBE on small cells, these settings gave forces within 0.5% of those at 600 eV with the default cores.", "doubts": ["Some of these results are doubtful; see the notes after them."], "charge": {"at_the_core": 0, "in_the_perfect_crystal": 0}, "binding_energy_eV": {"r²SCAN": 2.24, "HSE06": 2.22, "dielectric-dependent r²SCAN hybrid": 2.28}, "by_charge": {"+1": {"r²SCAN at the core": "leaves holes in a band", "r²SCAN in the perfect crystal": "not calculated"}, "0": {"r²SCAN at the core": "2 B at 1.38 Å, 0.0 μB", "r²SCAN in the perfect crystal": "1 B + 1 As at 1.38–1.72 Å, 0.0 μB", "binding_eV": {"r²SCAN": 2.24, "HSE06": 2.22}}, "−2": {"r²SCAN at the core": "not calculated", "r²SCAN in the perfect crystal": "leaves electrons in a band"}}, "charge_levels": {"about": "Transitions between the charges that count, in eV above the perfect crystal's valence edge, so with no shallow, hydrogen-like ones. HSE06 has only the charges that r²SCAN makes stable, or nearly so, in or near its gap, at the core or in the crystal. The core's are given only within the window in which the clean core stays neutral, as judged by the clean array's bands and by opening a bond to trap two carriers.", "r²SCAN": {"crystal's_gap": 1.4, "in_the_perfect_crystal": "none found", "window": [0.11, 0.7], "at_the_core": "none found", "binding_eV_with_the_Fermi_level_at_the_window's_ends": [2.24, 2.24]}, "HSE06": {"crystal's_gap": 1.84, "in_the_perfect_crystal": "none found", "window": [0.12, 1.16], "at_the_core": "none found", "binding_eV_with_the_Fermi_level_at_the_window's_ends": [2.22, 2.22]}}, "by_place": {"about": "r²SCAN's binding at each unlike place that it relaxed, with the charge 0 there and in the perfect crystal.", "columns": ["x from the core's middle (Å)", "y", "the clean site's volume (% over the crystal's)", "nearest atoms", "binding (eV)"], "rows": [[0.1, 0.2, 1.8, "2 B at 1.38 Å", 2.24], [-0.6, -2.2, 6.6, "1 B + 1 As at 1.40–1.75 Å", 1.7], [-0.6, -2.3, 4.3, "1 B + 1 As at 1.40–1.74 Å", 1.54]]}, "structures_in_r²SCAN": {"about": "Of the main states. Atoms are given in Å from the guest, with z along the line, and at the core y normal to {111}. The crystal's nearest neighbours are 2.07 Å apart. An interstitial's clean site is the six nearest atoms of the clean cell. A Löwdin charge depends on its basis, and suits only a comparison of the two places.", "clean_core": {"period_ang": 6.77, "in_6.77_ang_of_line": {"rings_of_3_4_5_or_7_atoms": {"5": 3}, "atoms_without_their_four_usual_neighbours": {"B bonded to 3 As and 1 B": 2}}, "shortest_and_longest_bonds_ang": {"B–As": [2.0, 2.19], "B–B": [1.82, 1.82]}, "least_and_greatest_bond_angle_deg": [87, 130]}, "at_the_core": {"ang_from_the_core's_middle": 0.2, "side": "level with its middle", "clean_site's_Voronoi_volume_percent_over_the_crystal's": 1.8, "nearest_atoms": "2 B at 1.38 Å", "host_atoms_that_moved_over_0.3_bonds": 0, "Lowdin_charge_e": -0.44, "moment_added_to_the_cell_muB": 0.0, "atoms": ["O 0.00 0.00 0.00", "B 0.07 0.25 1.35", "B -0.05 0.25 -1.35", "As -1.87 -0.60 -1.48", "As 1.89 -0.62 1.46", "As -1.72 -0.58 2.05", "As 1.74 -0.60 -2.06", "B -2.77 0.07 0.28", "B 2.79 0.07 -0.30", "As 0.00 2.27 -1.69", "As 0.04 2.27 1.72", "B -0.94 2.94 0.05", "B -1.58 -2.64 -1.10", "B 1.57 -2.67 1.07", "As -0.49 -3.28 0.71", "As -2.84 2.15 0.18", "As 2.88 2.17 -0.16"]}, "in_the_perfect_crystal": {"nearest_atoms": "1 B + 1 As at 1.38–1.72 Å", "host_atoms_that_moved_over_0.3_bonds": 0, "Lowdin_charge_e": -0.59, "moment_added_to_the_cell_muB": 0.0, "relaxation_volume_from_the_cell's_pressure_ang3": 12.5, "atoms": ["O 0.00 0.00 0.00", "B 1.13 0.66 -0.42", "As -1.62 -0.27 -0.49", "As 2.03 -0.07 1.28", "B -1.29 -2.28 -0.50", "B -2.30 0.56 1.24", "As 0.89 2.70 -0.49", "As 1.87 -0.08 -2.20", "B 1.82 -2.14 1.20", "B 0.85 0.59 2.87", "As -0.18 -2.82 1.18", "As -1.14 -0.11 2.85", "B -2.19 0.59 -2.23", "B 1.79 -2.16 -2.16", "B -0.15 3.33 1.20", "As -0.19 -2.85 -2.17", "As -2.13 2.63 1.19"]}}, "notes_on_the_results": {"doubts": ["In r²SCAN the clean cell would itself take up charge at that Fermi level, so the neutral line isn't the true reference there."]}, "run_times": ["r²SCAN relaxation of the host alone in the dipole's cell, with a search for lower electronic states, in our DFT code (576 atoms): 33 s on one H100.", "a search of a defect's sites and shapes, with the learned potential PET-MAD, 2 runs (576 atoms): 495 to 665 s each on 16 vCPUs (AMD EPYC).", "r²SCAN relaxation of the defect in the dipole's cell, with a search for lower electronic states, in our DFT code, 5 runs (577 atoms): 22 to 40 s each on one H100.", "relaxations with a learned potential, and not DFT, 9 runs (577 atoms): 7 to 24 s each on one shared H100.", "HSE06 single point of the defect in the dipole's cell, with a search for lower electronic states, in our DFT code (577 atoms): 40 s on one H100.", "HSE06 single point of the host alone in the dipole's cell, with a search for lower electronic states, in our DFT code (576 atoms): 39 s on one H100.", "r²SCAN relaxation of carriers that the clean core traps, in the dipole's cell, with a search for lower electronic states, in our DFT code, 2 runs (576 atoms): 32 to 42 s each on one H100.", "dielectric-dependent r²SCAN hybrid single point of the defect in the dipole's cell, with a search for lower electronic states, in our DFT code (577 atoms): 50 s on one H100.", "dielectric-dependent r²SCAN hybrid single point of the host alone in the dipole's cell, with a search for lower electronic states, in our DFT code (576 atoms): 48 s on one H100.", "r²SCAN relaxation of the host alone in the perfect supercell, with a search for lower electronic states, in our DFT code (576 atoms): 20 s on one H100.", "r²SCAN relaxation of the defect in the perfect supercell, with a search for lower electronic states, in our DFT code, 3 runs (577 atoms): 23 to 26 s each on one H100.", "HSE06 single point of the defect in the perfect supercell, with a search for lower electronic states, in our DFT code (577 atoms): 38 s on one H100.", "HSE06 single point of the host alone in the perfect supercell, with a search for lower electronic states, in our DFT code (576 atoms): 38 s on one H100.", "dielectric-dependent r²SCAN hybrid single point of the defect in the perfect supercell, with a search for lower electronic states, in our DFT code (577 atoms): 47 s on one H100.", "dielectric-dependent r²SCAN hybrid single point of the host alone in the perfect supercell, with a search for lower electronic states, in our DFT code (576 atoms): 47 s on one H100."]}